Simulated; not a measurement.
{"formula": "Cu2ZnSnTeSe3", "space_group": "Cm", "property": "surface energy and work function", "of": {"face": "(1 1 0)", "terminations": ["half a plane of Te, with Zn at 0.54 Å beneath it as cut", "half a plane of Te, with Cu at 0.81 Å beneath it as cut"]}, "method": {"name": "r²SCAN+rVV10 on a slab", "program": "dft", "known_error": "In our r²SCAN tests, work functions were 0.2 eV too low on average and up to 0.7 (37 faces of 16 crystals), and five elements' mean surface energies within 21% of measurement; compounds' are untested."}, "notes": ["The surface stress is rough: in our test on one face of a metal, it went from 0.8 to 1.9 N/m with the mesh and the thickness.", "The cut leaves half of one plane on each side, and a face that ends in a whole plane can have very different values.", "The slab's two sides differ, so its energy and stress are their means, and any pair of numbers is in the order of the terminations.", "The slab is bare and stoichiometric. A learned potential (PET-OMat) chose its cut and starting positions, from which r²SCAN+rVV10 relaxed it, with its middle held. A reconstruction may have been missed, and no other thickness was tried.", "The values leave out spin–orbit coupling.", "The remaining notes are on the crystal's structure and ground state.", "r²SCAN+rVV10 puts Cu's and Ag's filled d levels too high, so such a compound's gap is typically 0.6 to 1.1 eV too narrow, and can close."], "caution": "Some of these results are doubtful; see the notes after them.", "structure": {"cell": {"a": 8.192, "b": 8.128, "c": 7.076, "beta": 125.21}, "sites": [["Cu", "4b", 0, 0.2362, 0], ["Zn", "2a", 0.5027, 0, 0.5233], ["Sn", "2a", 0.0185, 0, 0.5169], ["Te", "2a", 0.6073, 0, 0.2358], ["Se", "2a", 0.1361, 0, 0.2477], ["Se", "4b", 0.1408, 0.258, 0.7822]], "relaxed_in": "r²SCAN+rVV10", "starting_structure": "a calculated one from the Open Quantum Materials Database", "slab": {"atoms": 48, "thickness_A": 15.5, "surface_cell": {"a": 5.77, "b": 12.91, "gamma": 90.1}}}, "values": {"mean_surface_energy_J_per_m2": 0.7, "work_function_eV": [5.1, 5.36], "mean_tensile_surface_stress_averaged_over_directions_N_per_m": 0.4, "outer_atoms_move_out_from_slab_middle_A": [{"Te": 0.35}, {"Te": 0.04}]}, "ground_state": {"method": "r²SCAN+rVV10", "program": "dft", "energy_above_hull_meV_per_atom": 30, "magnetic_order": "none"}, "notes_on_the_results": {"notes": ["Relaxing moves Cu atoms by up to 1.2 Å, so the values are of a face that has rearranged, and may no longer end as it was cut.", "The cut breaks 2.7 Cu–Se (2.41 Å), 2.7 Cu–Te (2.54 Å), 2.7 Zn–Se (2.47 Å), 1.3 Sn–Te (2.75 Å) and 1.3 Zn–Te (2.62 Å) bonds per nm², for the two new faces together.", "Another cut of this face gives 0.61 J/m², as the mean of its two sides.", "Another cut of this face gives 0.73 J/m², as the mean of its two sides."]}, "run_times": {"this_property": ["The learned potential PET-OMat, first guess at the structure, which DFT may not use (8 atoms): 13 s on 4 vCPUs (Intel Xeon).", "The learned potential PET-OMat, screening and relaxations of candidate slabs, 3 runs (at most 112 atoms): from 40 s (1 face) to 2.6 min (13 faces) on 16 vCPUs, summing to 4.2 min.", "r²SCAN+rVV10 relaxation in a fixed cell, 6 runs (cell with vacuum): from 48 s (24 atoms, 36 k-points, 4 steps) to 5.5 min (48 atoms, 24 k-points, 7 steps) on 16 vCPUs (AMD EPYC), summing to 16 min.", "r²SCAN+rVV10 single point, 11 runs: from 33 s (8 atoms, 1,024 k-points) to 3.5 min (48 atoms, 50 k-points, cell with vacuum) on 16 vCPUs, summing to 19 min.", "r²SCAN+rVV10 single point with band energies, 2 runs (cell with vacuum): 3.3 min (24 atoms, 100 k-points, bands at 38 k-points) and 3.8 min (48 atoms, 40 k-points, bands at 17 k-points) on 16 vCPUs (AMD EPYC).", "Together these used 12 vCPU-hours.", "These runs were for 6 cuts of its faces together."]}}